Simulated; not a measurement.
{"formula": "Ni2Al3", "space_group": "P-3m1", "property": "surface energy and work function", "of": {"face": "(1 0 -1 0)", "terminations": ["Al, with NiAl at 1.16 Å beneath it as cut", "NiAl, with NiAl at 1.16 Å beneath it as cut"]}, "method": {"name": "r²SCAN on a slab", "program": "dft", "known_error": "In our r²SCAN tests, work functions were 0.2 eV too low on average and up to 0.7 (37 faces of 16 crystals), and five elements' mean surface energies within 21% of measurement; compounds' are untested."}, "notes": ["The slab has no spin, so any moment that Ni would take up at the face is left out.", "The surface stress is rough: in our test on one face of a metal, it went from 0.8 to 1.9 N/m with the mesh and the thickness.", "The cut breaks 25.7 Ni–Al (2.42 to 2.52 Å), 20.5 Al–Al (2.73 to 2.88 Å) and 5.1 Ni–Ni (2.72 Å) bonds per nm², for the two new faces together.", "The slab's two sides differ, so its energy and stress are their means, and any pair of numbers is in the order of the terminations.", "The slab is bare and stoichiometric. A learned potential (PET-OMat) chose its cut and starting positions, from which r²SCAN relaxed it, with its middle held. A reconstruction may have been missed, and no other thickness was tried."], "values": {"mean_surface_energy_J_per_m2": 1.98, "work_function_eV": [3.98, 4.37], "mean_tensile_surface_stress_averaged_over_directions_N_per_m": 1.0, "outer_atoms_move_out_from_slab_middle_A": [{"Al": -0.07}, {"Ni": -0.15, "Al": -0.17}]}, "structure": {"cell": {"a": 4.007, "c": 4.861}, "sites": [["Ni", "2d", "1/3", "2/3", 0.1463], ["Al", "1a", 0, 0, 0], ["Al", "2d", "1/3", "2/3", 0.6483]], "relaxed_in": "r²SCAN", "starting_structure": "a calculated one from the Materials Project", "slab": {"atoms": 25, "thickness_A": 17.3, "surface_cell": {"a": 4.01, "b": 4.86, "gamma": 90.0}}}, "ground_state": {"method": "r²SCAN", "program": "dft", "energy_above_hull_meV_per_atom": 0, "magnetic_order": "none"}, "notes_on_the_results": {"notes": ["Another cut of this face gives 1.99 J/m²."]}, "run_times": {"this_property": ["The learned potential PET-OMat, first guess at the structure, which DFT may not use (5 atoms): 8 s on 4 vCPUs (AMD EPYC).", "The learned potential PET-OMat, screening and relaxations of candidate slabs, 3 runs (at most 112 atoms): from 22 s (1 face) to 3.9 min (13 faces) on 16 vCPUs, summing to 5.0 min.", "r²SCAN relaxation in a fixed cell, 4 runs (cell with vacuum, 4 steps): from 21 s (15 atoms, 81 k-points) to 2.6 min (25 atoms, 72 k-points) on 16 vCPUs (AMD EPYC), summing to 7.8 min.", "r²SCAN single point, 4 runs: from 10 s (5 atoms, 14×14×14 k-mesh) to 1.9 min (5 atoms, 4,508 k-points) on 4 vCPUs (Intel Xeon), summing to 3.7 min.", "r²SCAN single point, 4 runs: from 73 s (10 atoms, 1,596 k-points) to 2.4 min (50 atoms, 84 k-points, cell with vacuum) on 16 vCPUs (AMD EPYC), summing to 6.8 min.", "Together these used 5.5 vCPU-hours.", "These runs were for 4 cuts of its faces together."]}}